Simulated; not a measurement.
{"formula": "LuY3O6", "space_group": "C2", "property": "point defect", "of": {"defect": "interstitial O"}, "method": {"name": "r²SCAN supercell at one k-point, searched from several starting structures in PBEsol, corrected for its size, and set against HSE06's band edges", "program": "VASP 6.6.1, with our DFT code for the band edges and the permittivity, and pydefect 0.10.1 for the correction"}, "notes": ["Charges from +2 to −2 were calculated, in a supercell of 80 atoms whose images lie 10.5 Å apart. There, at one mean-value k-point, away from Γ, VASP relaxed 18 defect structures with PBEsol, and then, with r²SCAN, the best at each charge that the defect held. A relaxation stops, often at its first step in the second functional, once it is predicted to gain under 4 meV more in the first or 8 meV in the second, and that gain is counted. One that runs out of steps may have up to 50 meV left. The size correction (after Kumagai and Oba) uses a static permittivity of 12.7 to 12.9 by axis.", "The remaining notes are on the crystal's structure and ground state.", "The gap in r²SCAN is typically 20 to 30% too narrow, by our tests."], "structure": {"cell": {"a": 14.913, "b": 10.548, "c": 10.543, "beta": 134.99}, "sites": [["Lu", "2a", 0, 0, 0], ["Lu", "2a", 0, 0.498, 0], ["Lu", "4c", 0.249, 0.2819, 0.2166], ["Y", "2b", 0, 0.0636, 0.5], ["Y", "2b", 0, 0.5656, 0.5], ["Y", "4c", 0.0009, 0.2808, 0.2478], ["Y", "4c", 0.0005, 0.7827, 0.7504], ["Y", "4c", 0.2174, 0.5319, 0.4671], ["Y", "4c", 0.2187, 0.0319, 0.969], ["Y", "4c", 0.249, 0.7819, 0.2809], ["O", "4c", 0.0959, 0.6501, 0.2038], ["O", "4c", 0.0981, 0.4119, 0.4879], ["O", "4c", 0.0995, 0.1517, 0.995], ["O", "4c", 0.1017, 0.9104, 0.7087], ["O", "4c", 0.128, 0.9249, 0.2778], ["O", "4c", 0.1285, 0.423, 0.9793], ["O", "4c", 0.1301, 0.1409, 0.4787], ["O", "4c", 0.1305, 0.6427, 0.7814], ["O", "4c", 0.1395, 0.8818, 0.0202], ["O", "4c", 0.1409, 0.1842, 0.7626], ["O", "4c", 0.1417, 0.3798, 0.2587], ["O", "4c", 0.1432, 0.6863, 0.5239]], "relaxed_in": "r²SCAN", "starting_structure": "a guess, made by putting other elements into another crystal's structure, and relaxing or resizing it with learned potentials"}, "values": {"host_band_gap_eV": 5.59, "stable_charges": null, "transition_levels": [{"charges": "0/-2", "above_valence_band_eV": 1.94, "below_conduction_band_eV": 3.66}], "formation_energy_with_fermi_level_at_valence_band_top_eV": {"0": 2.04, "-1": 4.16, "-2": 5.92}, "formation_energy_with_fermi_level_in_mid_gap_eV": 0.33, "growth_for_these_energies": {"favours_the_defect": "most", "chemical_potentials_from_elements_at_0_K_eV": {"O": -1.1}, "in_equilibrium_with": ["O₂ gas at 1000 K and 1 bar"]}, "opposite_growth": {"chemical_potentials_from_elements_at_0_K_eV": {"O": -6.43}, "in_equilibrium_with": ["elemental Lu", "solid Lu₂O₃ from the Materials Project"], "adds_to_formation_energy_eV": 5.33}, "capture_of_a_carrier": {"charge_before": 0, "captures": "electron", "zero_phonon_line_eV": 3.48, "relaxation_energy_eV": null, "mean_phonon_energy_meV": null, "huang_rhys_factor": null, "classical_barrier_to_nonradiative_capture_eV": null, "emission_peak_if_radiative_eV": null, "emission_width_at_300_K_eV": null}}, "ground_state": {"method": "r²SCAN", "program": "our DFT code", "energy_above_hull_meV_per_atom": 2, "magnetic_order": "none"}, "notes_on_the_results": {"notes": ["Aligned by the mean electrostatic potential, HSE06's valence-band top lies 0.84 eV below r²SCAN's, and its conduction-band bottom 0.24 eV above r²SCAN's, whose gap is 4.51 eV with the supercell's settings. Unless it is said below, a deep level stays put while those edges move, so its depth changes by that edge's shift.", "The level (0/−2) takes more than one electron at once (negative U), and there the charge −1 lies 0.18 eV higher. It isn't known whether the defect can turn positive.", "At a charge of −2, it has 4 Y at 2.21 Å and 6 O at 2.62 to 2.67 Å. At a charge of 0, it has 1 O at 1.50 Å.", "At a charge of +2 it or the atoms near it can rearrange, but the best such structure that was found seems to miss being stable by 0.57 eV (which isn't settled) where it comes nearest: it has 1 O at 1.45 Å.", "These energies put the crystal 2 meV per atom above its competing phases of other formulas, which is within the functional's error, so it is taken as level with them, which narrows the chemical potentials' range or fixes them. From its element at 0 K, whatever else that would form, it costs 1.10 eV less.", "At a charge of 0 the defect can capture an electron from the conduction-band bottom, which frees 3.48 eV. The energy that the atoms then give to phonons is uncertain, since before they move the captured carrier may lie partly in a band, so it isn't given, and nor is what follows from it. Any error in HSE06's gap passes into these energies. This capture is at the level (0/−1), 2.11 eV above the valence-band top and 3.48 eV below the conduction-band bottom. That isn't among the levels above, since the state at a charge of −1 seems to miss being stable by 0.18 eV (which isn't settled) where it comes nearest. In that state, with one unpaired electron and 54% of the atoms' spin on one O, it has 4 Y at 2.28 to 2.39 Å and 6 O at 2.46 to 2.63 Å. The electron is taken from its band's edge, though by this method it first traps itself in this crystal, by perhaps 0.42 eV, which would lower the zero-phonon line by as much.", "This method gives each carrier all of its band edge's move from r²SCAN to HSE06, or none of it, though a carrier may really take a part. Carriers that several atoms near the defect share are given none, which may leave the calculated state too low at a charge of −1. Carriers in a wide orbital are given all of it, which raises the calculated state by 1.7 eV at a charge of +2 and 0.8 eV at +1, and may be too much. So the energy at a charge of +2 or +1 turns on that, and isn't settled. That leaves the list of stable charges unsettled.", "These numbers aren't settled, and are only for information. The charges that came out stable are 0 and −2. With the Fermi level at the valence-band top, the formation energy came out at 2.62 eV at a charge of +2 and 2.12 eV at +1.", "O₂ is taken as no richer than at 1000 K and 1 bar, and all else is at 0 K. With the Fermi level less than 2.63 eV below the conduction-band bottom its energy is below zero, so it would form until it had pushed the Fermi level back.", "Each charge's spin was chosen at a k-point that splits degenerate levels, and in PBEsol unless another came close there, so a higher one may be the true one. Only its likeliest places were calculated, so a lower one may have been missed. Only the nearest neighbours are listed, so longer bonds may be left out. HSE06 often makes so wide a gap too narrow, by a few tenths of an eV or, in the widest, by over 2 eV, so levels may lie further from one edge or both than is given, and one just inside the true gap may be missed. The edges' error also passes into the formation energies of charged states, and of those with a shallow or localised carrier."], "on_the_method": {"known_error": "This sort of defect wasn't checked systematically, but donors' levels deeper than 0.1 eV were 0.4 eV from measured ones on average, and anion vacancies' 0.6 eV; formation energies were 0.5 eV off for Schottky and Frenkel pairs, nearly all in halides, and a like calculation of neutral oxygen vacancies was 0.8 eV off."}}, "run_times": {"this_property": ["Our DFT code, r²SCAN single point (40 atoms, 24 k-points): 16 s on 16 vCPUs (AMD EPYC).", "Our DFT code, HSE06 single point with band energies (40 atoms, 2×2×2 k-mesh, bands at 2 k-points): 5.1 min on 16 vCPUs (AMD EPYC).", "Our DFT code, r²SCAN single point with band energies (40 atoms, 32 k-points, bands at 4 k-points): 25 s on 16 vCPUs (AMD EPYC).", "Our DFT code, r²SCAN DFPT Γ-point phonons, permittivity and Born charges with their ground state (40 atoms, 24 k-points, further k-points of its own for the field's response): 5.0 min on 16 vCPUs (AMD EPYC).", "pydefect, finite-size charge corrections, 17 runs: 2 to 3 s each on 4 vCPUs, summing to 37 s.", "Its runs, timed or not, include those on the perfect crystal, and any on an element, but not those behind its hull of competing phases."]}}